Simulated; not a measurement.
{"step": "CH3NH2* → CH3NH* + H*", "face": "Mo₅Si₃(110)", "about": "Part of a network of reactions for the thermal atomic layer deposition of Mo5Si3 on itself. The slab was cut from the crystal at rev-vdW-DF2's lattice (a = 9.661, c = 4.905 Å), and is 6.8 Å thick, with its lowest 39% of atoms held and Si outermost. In rev-vdW-DF2 it had the lowest surface energy of 18 endings of 3 low-index faces that aren't polar, each in its smallest cell, at chemical potentials midway between those of the film's equilibria with its two neighbouring solids. In rev-vdW-DF2's tests of this slab with Cl, CO and an adatom, a finer k-mesh than the energies' moved an energy of adsorption by up to 0.01 eV (0.7%), a wider cell (where the site was the same) by 0.010 eV (0.5%), and more held layers by 0.11 eV (5.8%), where the percentages are of those energies' mean size.", "method": "Plane-wave PAW DFT in our DFT code. rev-vdW-DF2 made the structures and vibrations, from starts that learned potentials proposed, and r²SCAN+rVV10, optB88-vdW and RPBE are single points on those structures. optB88-vdW is close kin to rev-vdW-DF2, so their agreement shows little, and RPBE has no dispersion, so it binds large fragments too weakly. A star marks what is adsorbed. Each fragment is alone in its cell on a clean face, where a film that grows is crowded and rough. Energies are electronic, with no zero-point energy unless they say so. The slab is Mo30Si24, with its lowest 21 atoms held, in a cell of 1.01 nm² by 25 Å, with a dipole correction. Its k-mesh is 2×2 shifted for structures and 3×3 for energies, which are extrapolated from a Gaussian smearing of 0.2 eV. Each energy had a search for lower electronic states. rev-vdW-DF2's also tested for a magnet, and the other methods have spin only where it found one. Wavenumbers are with the slab held still, so by the reduced mass the stretch of a bond to one of its atoms is too low, by up to about half where that atom is much the lighter. Reactants and products are each at their lowest found, and apart, from runs that aren't among those timed here. Free molecules and solids were relaxed in rev-vdW-DF2 too, in cells and meshes of their own, and each method has one cutoff for them and the slab. Atoms count as bonded within 1.22 times the sum of their covalent radii plus 0.1 Å, and hollows of different stacking aren't told apart.", "search": "The learned potential PET-MAD began 18 scans and 40 guesses with the bonds half made, and refined the lowest, which it also tried at 24 other places. Another learned potential climbed from 32 copies of the lowest tops. DFT tried 1 of the lowest paths, and a lower one may exist. Moves between sites and conformers are taken to be faster than the step. One calculator jumped between all these structures, which is the likely cause of any warning on its trajectory's energy.", "known_errors": ["Against 15 barriers of small molecules on Ru, Rh, Ir and NiAl, derived from measurements (three are those of functionals that match molecular beams, one of them RPBE), the mean absolute error was 0.41 eV (46% of the mean size) in rev-vdW-DF2, 0.50 (55%) in r²SCAN+rVV10, 0.35 (39%) in optB88-vdW and 0.16 (18%) in RPBE. On average rev-vdW-DF2 put the 7 from the gas 0.56 eV (77%) too low, the 5 splittings on the surface 0.29 eV (31%) too low and the 3 recombinations 0.28 eV (22%) too high. In rev-vdW-DF2, 29 differences between them of over 0.2 eV (0.87 on average) were 58% off, and 86% had the right sign. So rev-vdW-DF2 missed our pass mark (0.2 eV and 25%, with differences under 50% off and 85% right in sign). RPBE met it. Trends between faces are barely tested. No measured case had a halogen, a precursor or a large ligand, or was on Mo or a silicide.", "A random 162 steps were searched again on PET-MAD alone, about three times as hard and from another seed. In rev-vdW-DF2 its top was over 0.1 eV lower (about 14% of a typical barrier) in 24, and that much higher in 11. Only 10 of the lower ones were converged saddles that lead to the products, and those were at most 0.5 eV lower.", "As a test of the program alone, VASP made r²SCAN+rVV10 single points on the same structures for 1099 steps of smaller fragments without spin. Its barriers differed from our DFT code's by a mean 0.004 eV (0.6% of their mean size), and by at most 0.03."], "outcome": "The top is a saddle that was converged on DFT's forces, with a negative curvature along its mode. DFT relaxations from its two sides gave the structures before and after it. Those could stop at 0.05 eV/Å, so either may be a shelf and no true minimum.", "top_above_the_reactants_eV": {"rev-vdW-DF2": 0.78, "r²SCAN+rVV10": 0.84, "optB88-vdW": 0.84, "RPBE": 0.92, "range": "0.14 eV, 17% of their mean size (0.06 eV without RPBE)"}, "top_above_the_free_molecule_eV": {"rev-vdW-DF2": -0.31, "r²SCAN+rVV10": -0.34, "optB88-vdW": -0.27, "RPBE": 0.51, "range": "0.85 eV, 238% of their mean size (0.07 eV without RPBE)", "signs": "differ, but only by RPBE's"}, "reaction_energy_eV": {"rev-vdW-DF2": -0.89, "r²SCAN+rVV10": -0.92, "optB88-vdW": -0.9, "RPBE": -0.76, "range": "0.16 eV, 18% of their mean size (0.03 eV without RPBE)", "signs": "agree"}, "rates": {"about": "By transition-state theory, at kT/h over the highest in free energy of the top and the two sides, with no tunnelling, diffusion or count of equivalent paths. Where two fragments meet, a constant is per site, and is to be multiplied by both coverages. The adsorbate's atoms vibrate harmonically on a rigid slab, with imaginary modes and those under 50 cm⁻¹ raised to that, which understates the entropy of what is loosely bound.", "°C": [200, 300, 400], "forward": {"rev-vdW-DF2_zero_point_change_to_the_top_eV": -0.17, "rev-vdW-DF2_prefactor_over_the_top_at_300_°C_per_s": "1.9e+12", "log10_rate_constant_per_s": {"rev-vdW-DF2": [5.7, 6.9, 7.7], "r²SCAN+rVV10": [5.2, 6.4, 7.3], "optB88-vdW": [5.2, 6.4, 7.3], "RPBE": [4.3, 5.7, 6.7], "range": [1.4, 1.2, 1.0], "range_without_RPBE": [0.5, 0.5, 0.4]}}, "backward": {"rev-vdW-DF2_zero_point_change_to_the_top_eV": -0.03, "rev-vdW-DF2_prefactor_over_the_top_at_300_°C_per_s": "1.4e+13", "log10_rate_constant_per_s": {"rev-vdW-DF2": [-4.4, -1.3, 0.9], "r²SCAN+rVV10": [-5.3, -2.0, 0.3], "optB88-vdW": [-5.1, -1.8, 0.4], "RPBE": [-4.5, -1.3, 0.9], "range": [0.9, 0.7, 0.6], "range_without_RPBE": [0.9, 0.7, 0.6]}}, "from_the_gas": {"about": "Of an ideal gas that is trapped at every collision, and then either leaves or takes this step, on 15 sites a nm².", "collisions_per_site_and_s_at_10_Pa": [14000.0, 13000.0, 12000.0], "log10_chance_per_collision": {"rev-vdW-DF2": [-0.5, -1.0, -1.4], "r²SCAN+rVV10": [-0.3, -0.8, -1.2], "optB88-vdW": [-0.8, -1.3, -1.6], "RPBE": [-9.1, -8.2, -7.5], "range": [8.8, 7.4, 6.3], "range_without_RPBE": [0.5, 0.5, 0.4]}}}, "in_rev-vdW-DF2": {"apart": {"CH3NH2*": "N to 1 Mo", "CH3NH*": "N to 2 Mo", "H*": "H to 2 Mo"}, "along_the_path": {"before": {"eV_against_the_top_on_the_structures_mesh": -0.73, "parting_N5–H6_Å": 1.03, "bonded": "N to 1 Mo"}, "top": {"eV_against_the_top_on_the_structures_mesh": 0.0, "parting_N5–H6_Å": 1.44, "bonded": "N to 2 Mo; H to 1 Mo"}, "after": {"eV_against_the_top_on_the_structures_mesh": -0.86, "parting_N5–H6_Å": 2.42, "bonded": "N to 2 Mo; H to 1 Mo and 1 Si"}}, "at_the_top": {"bonds_to_the_slab_Å": {"N5–Mo(s)": [2.23, 2.28], "H6–Mo(s)": [1.81]}, "own_bonds_Å": {"C1–H2": 1.1, "C1–H3": 1.1, "C1–H4": 1.1, "C1–N5": 1.48, "N5–H7": 1.03}, "bader_charge_e": -0.24, "bader_charges_e": {"C1": 0.3, "H2": 0.03, "H3": 0.02, "H4": 0.03, "N5": -1.03, "H6": 0.05, "H7": 0.37}, "work_function_eV": {"clean": 4.92, "with_it": 4.21}, "d_band_centre_of_the_bonded_atoms_when_clean_eV": -0.32, "largest_move_of_a_slab_atom_Å": 0.17, "wavenumbers_cm-1": "1191i 114 133 166 276 326 439 646 972 990 1090 1095 1320 1391 1423 1433 1649 2926 2997 3017 3314", "structure_Å": "C1 0.00 0.00 2.05; H2 0.61 0.74 2.58; H3 -0.71 -0.46 2.75; H4 0.66 -0.78 1.65; N5 -0.71 0.67 0.94; H6 -1.97 -0.01 0.81; H7 -1.22 1.48 1.33; Mo(s) 0.30 1.50 -0.86; Mo(s) -1.50 -0.42 -0.89"}}, "notes": ["No barrier was sought between the gas and its adsorbed state."], "run_times": ["a search for a fragment's poses with the learned potential PET-MAD (61 atoms): 121 s on 16 vCPUs (AMD EPYC).", "a search for a step's saddles with the learned potential PET-MAD (61 atoms): 345 s on 16 vCPUs (AMD EPYC).", "rev-vdW-DF2 search for a saddle and its ends in our DFT code, with the learned potential PET-MAD choosing the steps (61 atoms): 277 s on 16 vCPUs (AMD EPYC).", "rev-vdW-DF2 relaxation of a slab in our DFT code (54 atoms): 20 s on 16 vCPUs (AMD EPYC).", "rev-vdW-DF2 single point on a slab in our DFT code, with a search for lower electronic states, 3 runs (54 to 61 atoms): 17 to 254 s each on 16 vCPUs (AMD EPYC, Intel Xeon).", "r²SCAN+rVV10 single point on a slab in our DFT code, with a search for lower electronic states, 2 runs (54 to 61 atoms): 51 to 106 s each on 16 vCPUs (AMD EPYC).", "optB88-vdW single point on a slab in our DFT code, with a search for lower electronic states, 2 runs (54 to 61 atoms): 41 to 45 s each on 16 vCPUs (AMD EPYC, Intel Xeon).", "RPBE single point on a slab in our DFT code, with a search for lower electronic states, 2 runs (54 to 61 atoms): 29 to 41 s each on 16 vCPUs (AMD EPYC, Intel Xeon).", "searches for saddles and their ends with a learned potential, and not DFT (61 atoms): 18 s on one shared H100.", "rev-vdW-DF2 force constants of an adsorbate by finite differences in our DFT code, 2 runs (61 atoms): 392 to 756 s each on 16 vCPUs (Intel Xeon)."]}